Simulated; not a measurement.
{"formula": "C7H8N4", "space_group": "P2_12_12", "property": "band gap", "method": {"name": "HSE06, without phonons or spin–orbit coupling, but for the values that name the coupling", "program": "dft", "known_error": "In our tests on crystals of molecules or rare-gas atoms, HSE06's gap was 2 to 4.6 eV narrower than our G₀W₀'s and 3.8 narrower than one measured band gap, though 0.3 above one edge of absorption."}, "notes": ["HSE06's band edges were sought on its k-mesh, at points where the ground state's bands lie at or near their edges, and where its own levels pointed to a narrower gap. So a place that symmetry doesn't fix is usually taken from those bands, and is only rough.", "Coordinates of k are in the reciprocal axes of the conventional cell."], "structure": {"cell": {"a": 7.872, "b": 10.453, "c": 4.107}, "sites": [["C", "2a", 0, 0, 0.1257], ["C", "4c", 0.125, 0.1961, 0.8723], ["C", "4c", 0.1644, 0.6164, 0.3879], ["C", "4c", 0.2576, 0.0156, 0.7636], ["H", "4c", 0.0317, 0.2588, 0.9808], ["H", "4c", 0.0664, 0.9299, 0.2754], ["H", "4c", 0.0536, 0.6146, 0.5426], ["H", "4c", 0.2202, 0.4139, 0.2393], ["N", "4c", 0.1227, 0.0681, 0.9283], ["N", "4c", 0.2524, 0.2291, 0.682]], "relaxed_in": "r²SCAN+rVV10", "starting_structure": "a measured one from the Crystallography Open Database"}, "values": {"band_gap_eV": 5.52, "gap_type": "indirect", "valence_top_at": "zone-boundary point k = (0.5, 0, 0)", "conduction_bottom_at": "Γ", "least_direct_gap_eV": 5.63, "least_direct_gap_at": "near k = (0.09, 0, 0)", "band_gap_with_spin_orbit_eV": 5.52}, "ground_state": {"method": "r²SCAN+rVV10", "program": "dft", "energy_above_hull_meV_per_atom": 214, "band_gap_eV": 4.63, "magnetic_order": "none"}, "notes_on_the_results": {"notes": ["Spin–orbit coupling doesn't change the gap in r²SCAN on this structure, and so is taken not to change HSE06's.", "The remaining notes are on the crystal's structure and ground state.", "Its volume ends 9% smaller than in the measured structure from which it began. The calculation leaves out thermal and zero-point expansion."]}, "run_times": {"this_property": ["HSE06 single point with band energies (38 atoms, 20 k-points, bands at 8 k-points): 39 s on 16 vCPUs (AMD EPYC).", "r²SCAN single point (38 atoms, 36 k-points): 12 s on 4 vCPUs (AMD EPYC).", "r²SCAN single point (38 atoms, 120 k-points): 12 s on 16 vCPUs (AMD EPYC).", "r²SCAN single point with band energies (38 atoms, 36 k-points, bands at 67 k-points): 14 s on 16 vCPUs (AMD EPYC).", "r²SCAN single point with band energies, 2 runs (38 atoms, 36 k-points): 11 s (bands at 8 k-points) and 13 s (bands at 7 k-points) on 4 vCPUs (AMD EPYC).", "r²SCAN+SOC single point with band energies (38 atoms, 36 k-points, with a search for the band edges over many further k-points): 55 s on 16 vCPUs (AMD EPYC).", "Together these used 34 vCPU-minutes.", "Of these, the runs added for a study of the band edges with spin–orbit coupling (methods run: r²SCAN, r²SCAN+SOC) used 24 vCPU-minutes.", "A calculation may also rest on runs that weren't added for it."]}}